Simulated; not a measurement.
{"formula": "Zr3CoGa", "space_group": "C2/m", "property": "plasma frequency and Fermi velocity", "method": {"name": "r²SCAN", "program": "The DFT code and BoltzTraP2 26.3.1", "known_error": "In our tests on 28 metals, its plasma frequencies missed the measured ones by 13% in the median and were mostly too high, most of all in the magnets Fe and FeSn, at 1.7 and 2.6 times the measured."}, "notes": ["BoltzTraP2 interpolated the bands from 3171 irreducible k-points. The sums over the Fermi surface are at 300 K, without spin–orbit coupling. The plasma frequency is Drude's, unscreened. All electrons are taken to have one mean free path λ, which isn't calculated. Correlations that make electrons heavier are left out.", "These are the figures of the magnetic order that is given, and can change much with that order.", "The remaining notes are on the crystal's structure and ground state.", "r²SCAN puts the magnetic metals Cr, Fe and Co too low in energy beside many of their compounds, so one that has been made can seem unstable, most of all where that element is among its competing phases.", "r²SCAN can give a metal moments that are too large, or that the real one lacks, and can choose the wrong order."], "caution": "The crystal's structure or ground state is in some doubt; see the notes after the results.", "structure": {"cell": {"a": 9.368, "b": 5.935, "c": 7.593, "beta": 114.09}, "sites": [["Zr", "4i", 0.0122, 0, 0.2225], ["Zr", "4i", 0.293, 0, 0.6663], ["Zr", "4i", 0.3054, 0, 0.1317], ["Co", "4g", 0, 0.3098, 0], ["Ga", "4h", 0, 0.2892, 0.5]], "relaxed_in": "r²SCAN", "starting_structure": "a calculated one from the Alexandria database"}, "values": {"plasma_frequency_eV": 2.09, "rms_fermi_velocity_1e5_m_per_s": 1.87, "resistivity_times_mean_free_path_1e-16_ohm_m2": 23.5, "lowest_plasma_frequency_eV": 2.0, "highest_plasma_frequency_eV": 2.13, "resistivity_times_mean_free_path_along_best_axis_1e-16_ohm_m2": 22.4, "resistivity_times_mean_free_path_along_worst_axis_1e-16_ohm_m2": 25.2}, "ground_state": {"method": "r²SCAN", "program": "dft", "energy_above_hull_meV_per_atom": 147, "magnetic_order": "antiferromagnetic", "kind_of_order_is_decided_in_this_method": false}, "notes_on_the_results": {"notes": ["The plasma frequency is 2.00 eV along [10−1] and 2.13 across that direction, with a root mean square of 2.09. On their own k-mesh, these sums have 0.92 states per eV and atom at the Fermi level.", "The resistivity times λ is 22.4 × 10⁻¹⁶ Ω m² normal to the ab plane, 22.9 along b and 25.2 along a, with a harmonic mean of 23.5.", "The remaining notes are on the crystal's structure and ground state.", "The magnetic order is undecided, since the lowest states are too close to rank with confidence."]}, "run_times": {"this_property": ["r²SCAN single point with band energies, 19 runs (20 atoms, 270 k-points, spin-polarised): from 77 s (bands at 217 k-points) to 5.0 min (bands at 320 k-points) on 16 vCPUs, summing to 52 min.", "BoltzTraP2, band interpolation and Boltzmann transport, 4 runs (20 atoms, 28 bands): from 5 s (63 irreducible k-points) to 13 s (1,136 irreducible k-points) on 4 vCPUs (AMD EPYC), summing to 29 s.", "BoltzTraP2, band interpolation and Boltzmann transport (20 atoms, 28 bands, 3,171 irreducible k-points): 31 s on 32 vCPUs (Intel Xeon).", "Together these used 14 vCPU-hours."]}}